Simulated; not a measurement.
{"formula": "La3GeTe2", "space_group": "Immm", "property": "plasma frequency and Fermi velocity", "method": {"name": "r²SCAN+rVV10", "program": "The DFT code and BoltzTraP2 26.3.1", "known_error": "In our tests on 28 metals, its plasma frequencies missed the measured ones by 13% in the median and were mostly too high, most of all in the magnets Fe and FeSn, at 1.7 and 2.6 times the measured."}, "notes": ["BoltzTraP2 interpolated the bands from 454 irreducible k-points. The sums over the Fermi surface are at 300 K, without spin–orbit coupling. The plasma frequency is Drude's, unscreened. All electrons are taken to have one mean free path λ, which isn't calculated. Correlations that make electrons heavier are left out."], "values": {"plasma_frequency_eV": 3.26, "rms_fermi_velocity_1e5_m_per_s": 6.06, "resistivity_times_mean_free_path_1e-16_ohm_m2": 28.5, "lowest_plasma_frequency_eV": 3.0, "highest_plasma_frequency_eV": 3.47, "resistivity_times_mean_free_path_along_best_axis_1e-16_ohm_m2": 25.7, "resistivity_times_mean_free_path_along_worst_axis_1e-16_ohm_m2": 33.3}, "structure": {"cell": {"a": 4.501, "b": 6.39, "c": 13.713}, "sites": [["La", "2a", 0, 0, 0], ["La", "4i", 0, 0, 0.349], ["Ge", "2d", 0.5, 0, 0.5], ["Te", "4j", 0.5, 0, 0.1715]], "relaxed_in": "r²SCAN+rVV10", "starting_structure": "a calculated one, made by putting other elements into a structure from the Materials Project or the Crystallography Open Database and relaxing it with the learned potential PET-OMat"}, "ground_state": {"method": "r²SCAN+rVV10", "program": "dft", "energy_above_hull_meV_per_atom": 14, "magnetic_order": "none"}, "notes_on_the_results": {"notes": ["The plasma frequency is 3.47 eV along b, 3.30 along c and 3.00 along a, with a root mean square of 3.26. On their own k-mesh, these sums have 0.36 states per eV and atom at the Fermi level.", "The resistivity times λ is 25.7 × 10⁻¹⁶ Ω m² along b, 27.6 along c and 33.3 along a, with a harmonic mean of 28.5.", "The remaining notes are on the crystal's structure and ground state.", "The crystal lies 14 meV per atom above another structure of this formula, one from Alexandria in space group Fddd."]}, "run_times": {"this_property": ["r²SCAN+rVV10 single point with band energies (6 atoms, 240 k-points, bands at 77 k-points): 22 s on 4 vCPUs (AMD EPYC).", "r²SCAN+rVV10 single point with band energies, 4 runs (6 atoms, 240 k-points): from 15 s (bands at 192 k-points) to 22 s (bands at 454 k-points) on 16 vCPUs (AMD EPYC), summing to 72 s.", "BoltzTraP2, band interpolation and Boltzmann transport, 3 runs (6 atoms, 3 bands): from 3 s (77 irreducible k-points) to 4 s (454 irreducible k-points) on 4 vCPUs (AMD EPYC), summing to 11 s.", "Together these used 21 vCPU-minutes."]}}